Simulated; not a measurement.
{"step": "AlClF* → AlF* + Cl*", "face": "CoAl(110)", "about": "Part of a network of reactions for the thermal atomic layer deposition of CoAl on itself. The slab was cut from the crystal at rev-vdW-DF2's lattice (a = 2.839 Å), and is 6.2 Å thick, with its lowest 50% of atoms held and Al and Co outermost. It's the face that NiAl and RhAl have lowest in rev-vdW-DF2, and its surface energy is 5% above that of CoAl's own lowest, (210), at the middle of the film's range of chemical potentials. In rev-vdW-DF2's tests of this slab with Cl, CO and an adatom, a finer k-mesh than the energies' moved an energy of adsorption by up to 0.02 eV (0.8%), a wider cell (where the site was the same) by 0.006 eV (0.3%), and more held layers by 0.04 eV (1.9%), where the percentages are of those energies' mean size. The clean slab has no moment in rev-vdW-DF2, but r²SCAN+rVV10 has a magnetic state that is 41 meV an atom lower, which isn't used.", "method": "Plane-wave PAW DFT in our DFT code. rev-vdW-DF2 made the structures and vibrations, from starts that learned potentials proposed, and r²SCAN+rVV10, optB88-vdW and RPBE are single points on those structures. optB88-vdW is close kin to rev-vdW-DF2, so their agreement shows little, and RPBE has no dispersion, so it binds large fragments too weakly. A star marks what is adsorbed. Each fragment is alone in its cell on a clean face, where a film that grows is crowded and rough. Energies are electronic, with no zero-point energy unless they say so. The slab is Al32Co32, with its lowest 32 atoms held, in a cell of 0.91 nm² by 22.5 Å, with a dipole correction. Its k-mesh is 2×2 shifted for structures and 3×3 shifted for energies, which are extrapolated from a Gaussian smearing of 0.2 eV. Each energy had a search for lower electronic states. rev-vdW-DF2's also tested for a magnet, and the other methods have spin only where it found one. Wavenumbers are with the slab held still, so by the reduced mass the stretch of a bond to one of its atoms is too low, by up to about half where that atom is much the lighter. Reactants and products are each at their lowest found, and apart, from runs that aren't among those timed here. Atoms count as bonded within 1.22 times the sum of their covalent radii plus 0.1 Å, and hollows of different stacking aren't told apart.", "search": "The learned potential PET-MAD began 18 scans and 40 guesses with the bonds half made, and refined the lowest, which it also tried at 24 other places. Another learned potential climbed from 32 copies of the lowest tops. DFT tried 3 of the lowest paths, and a lower one may exist. Moves between sites and conformers are taken to be faster than the step. One calculator jumped between all these structures, which is the likely cause of any warning on its trajectory's energy.", "known_errors": ["Against 15 barriers of small molecules on Ru, Rh, Ir and NiAl, derived from measurements (three are those of functionals that match molecular beams, one of them RPBE), the mean absolute error was 0.41 eV (46% of the mean size) in rev-vdW-DF2, 0.50 (55%) in r²SCAN+rVV10, 0.35 (39%) in optB88-vdW and 0.16 (18%) in RPBE. On average rev-vdW-DF2 put the 7 from the gas 0.56 eV (77%) too low, the 5 splittings on the surface 0.29 eV (31%) too low and the 3 recombinations 0.28 eV (22%) too high. In rev-vdW-DF2, 29 differences between them of over 0.2 eV (0.87 on average) were 58% off, and 86% had the right sign. So rev-vdW-DF2 missed our pass mark (0.2 eV and 25%, with differences under 50% off and 85% right in sign). RPBE met it. Trends between faces are barely tested. No measured case had a halogen, a precursor or a large ligand, or was on Mo or a silicide.", "In all 26 whole reactions that were checked against tabulated enthalpies (of metal halides, carbonyls and RuO₄), all four methods put the way from the gaseous precursor to the film too far uphill, by a mean 1.6 to 1.9 eV a molecule (47% to 57% of the mean size). Their spread doesn't show this error, and how it's shared among the steps is unknown.", "A random 162 steps were searched again on PET-MAD alone, about three times as hard and from another seed. In rev-vdW-DF2 its top was over 0.1 eV lower (about 14% of a typical barrier) in 24, and that much higher in 11. Only 10 of the lower ones were converged saddles that lead to the products, and those were at most 0.5 eV lower.", "As a test of the program alone, VASP made r²SCAN+rVV10 single points on the same structures for 1099 steps of smaller fragments without spin. Its barriers differed from our DFT code's by a mean 0.004 eV (0.6% of their mean size), and by at most 0.03."], "outcome": "The top is a saddle that was converged on DFT's forces, with a negative curvature along its mode. DFT relaxations from its two sides gave the structures before and after it. Those could stop at 0.05 eV/Å, so either may be a shelf and no true minimum.", "top_above_the_reactants_eV": {"rev-vdW-DF2": 0.17, "r²SCAN+rVV10": 0.18, "optB88-vdW": 0.2, "RPBE": 0.24, "range": "0.07 eV, 35% of their mean size (0.03 eV without RPBE)"}, "reaction_energy_eV": {"rev-vdW-DF2": -0.31, "r²SCAN+rVV10": -0.35, "optB88-vdW": -0.24, "RPBE": -0.18, "range": "0.17 eV, 63% of their mean size (0.11 eV without RPBE)", "signs": "agree"}, "rates": {"about": "By transition-state theory, at kT/h over the highest in free energy of the top and the two sides, with no tunnelling, diffusion or count of equivalent paths. Where two fragments meet, a constant is per site, and is to be multiplied by both coverages. The adsorbate's atoms vibrate harmonically on a rigid slab, with imaginary modes and those under 50 cm⁻¹ raised to that, which understates the entropy of what is loosely bound.", "°C": [200, 300, 400], "forward": {"rev-vdW-DF2_zero_point_change_to_the_top_eV": -0.01, "rev-vdW-DF2_prefactor_over_the_top_at_300_°C_per_s": "1.8e+12", "log10_rate_constant_per_s": {"rev-vdW-DF2": [10.6, 10.9, 11.1], "r²SCAN+rVV10": [10.4, 10.8, 11.0], "optB88-vdW": [10.2, 10.6, 10.8], "RPBE": [9.8, 10.3, 10.6], "range": [0.8, 0.6, 0.5], "range_without_RPBE": [0.4, 0.3, 0.3]}}, "backward": {"rev-vdW-DF2_zero_point_change_to_the_top_eV": -0.01, "rev-vdW-DF2_prefactor_over_the_top_at_300_°C_per_s": "4.8e+12", "log10_rate_constant_per_s": {"rev-vdW-DF2": [7.7, 8.6, 9.2], "r²SCAN+rVV10": [7.2, 8.1, 8.8], "optB88-vdW": [8.0, 8.9, 9.4], "RPBE": [8.3, 9.1, 9.6], "range": [1.1, 1.0, 0.8], "range_without_RPBE": [0.8, 0.8, 0.6]}}}, "in_rev-vdW-DF2": {"apart": {"AlClF*": "Al to 2 Al and 1 Co; Cl to 1 Co", "AlF*": "Al to 2 Al and 2 Co", "Cl*": "Cl to 1 Al and 2 Co"}, "along_the_path": {"before": {"eV_against_the_top_on_the_structures_mesh": -0.18, "parting_Al1–Cl2_Å": 2.25, "bonded": "Al to 2 Al and 1 Co; Cl to 1 Co"}, "top": {"eV_against_the_top_on_the_structures_mesh": 0.0, "parting_Al1–Cl2_Å": 2.59, "bonded": "Al to 2 Al and 2 Co; Cl to 1 Al and 1 Co"}, "after": {"eV_against_the_top_on_the_structures_mesh": -0.28, "parting_Al1–Cl2_Å": 3.3, "bonded": "Al to 2 Al and 2 Co; Cl to 1 Al and 2 Co"}}, "at_the_top": {"bonds_to_the_slab_Å": {"Al1–Co(s)": [2.27, 2.55], "Al1–Al(s)": [2.8, 2.85], "Cl2–Co(s)": [2.35], "Cl2–Al(s)": [2.57]}, "own_bonds_Å": {"Al1–Cl2": 2.59, "Al1–F3": 1.66}, "bader_charge_e": 0.18, "bader_charges_e": {"Al1": 1.76, "Cl2": -0.7, "F3": -0.87}, "work_function_eV": {"clean": 5.0, "with_it": 5.48}, "d_band_centre_of_the_bonded_atoms_when_clean_eV": -0.72, "largest_move_of_a_slab_atom_Å": 0.15, "wavenumbers_cm-1": "81i 58 72 127 151 185 215 259 826", "structure_Å": "Al1 0.00 0.00 1.82; Cl2 0.91 2.41 2.03; F3 0.09 -0.27 3.45; Al(s) -1.58 1.40 -0.11; Al(s) 1.82 -0.98 -0.07; Co(s) 1.01 1.38 -0.07; Co(s) -0.68 -0.91 -0.15; Al(s) 0.07 3.73 -0.01"}}, "run_times": ["a search for a fragment's poses with the learned potential PET-MAD (67 atoms): 459 s on 16 vCPUs (Intel Xeon).", "a search for a step's saddles with the learned potential PET-MAD (67 atoms): 518 s on 16 vCPUs (AMD EPYC).", "rev-vdW-DF2 search for a saddle and its ends in our DFT code, with the learned potential PET-MAD choosing the steps, 2 runs (67 atoms): 261 to 357 s each on 16 vCPUs (AMD EPYC, Intel Xeon).", "rev-vdW-DF2 relaxation of a slab in our DFT code (64 atoms): 17 s on 16 vCPUs (AMD EPYC).", "rev-vdW-DF2 single point on a slab in our DFT code, with a search for lower electronic states, 3 runs (64 to 67 atoms): 11 to 946 s each on 16 vCPUs (AMD EPYC, Intel Xeon).", "r²SCAN+rVV10 single point on a slab in our DFT code, with a search for lower electronic states, 2 runs (64 to 67 atoms): 62 to 76 s each on 16 vCPUs (AMD EPYC).", "optB88-vdW single point on a slab in our DFT code, with a search for lower electronic states, 2 runs (64 to 67 atoms): 23 to 26 s each on 16 vCPUs (AMD EPYC).", "RPBE single point on a slab in our DFT code, with a search for lower electronic states, 2 runs (64 to 67 atoms): 15 to 25 s each on 16 vCPUs (AMD EPYC).", "searches for saddles and their ends with a learned potential, and not DFT (67 atoms): 19 s on one shared H100.", "rev-vdW-DF2 force constants of an adsorbate by finite differences in our DFT code (67 atoms): 141 s on 16 vCPUs (AMD EPYC)."]}